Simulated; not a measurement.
{"formula": "NH4GdP4O12", "space_group": "C2/c", "property": "dielectric response", "method": {"name": "r²SCAN finite displacements for the vibrations and the Born charges, by forces and Berry phases, and HSE06 perturbation theory for the electronic permittivity, at 0 K, in its magnetic order", "program": "dft", "known_error": "In our tests of this method on magnetic insulators in which HSE06 gave a value, most of them with a U, the electronic permittivity was typically 5% from the measured one (12 crystals, whose mean errors reached 10%), and the static one typically 7% (15, many measured at room temperature, whose mean errors reached 21%), but no tested crystal was molecular or hydrogen-bonded."}, "notes": ["Perturbation theory here doesn't take r²SCAN with spin, so the electronic permittivity is HSE06's, on the same structure.", "Harmonic stretches of bonds to H lie several per cent above the real ones.", "Any group that turns in the real crystal, and would add to the static permittivity, is held here in one orientation.", "The indices and the reflectance, at normal incidence, hold well below the gap and above the vibrations, and the polarisability is by Clausius and Mossotti's relation. A single permittivity is a mean over directions, and the single index and the reflectance follow from the mean electronic permittivity. The principal indices are listed lowest first, and the birefringence is their spread.", "Tensors have x along a and y in the plane of a and b, and a Born tensor is that of the atom at its site's listed position, with a row for each direction of the field. An element's sites are numbered in the structure's order.", "The listed frequencies are harmonic, at Γ and transverse, with each degenerate set given once. Stability away from Γ wasn't calculated.", "The remaining notes are on the crystal's structure and ground state.", "The gap in r²SCAN is typically 20 to 30% too narrow, by our tests.", "r²SCAN can choose the wrong magnetic order, or give one to a crystal that really has none."], "caution": "The crystal's structure or ground state is in some doubt; see the notes after the results.", "structure": {"cell": {"a": 7.851, "b": 12.494, "c": 10.505, "beta": 110.31}, "sites": [["N", "4e", 0, 0.1804, 0.25], ["H", "8f", 0.0574, 0.1306, 0.3321], ["H", "8f", 0.0985, 0.2271, 0.2344], ["Gd", "4e", 0, 0.8801, 0.25], ["P", "8f", 0.0403, 0.3297, 0.9974], ["P", "8f", 0.2172, 0.4784, 0.437], ["O", "8f", 0.0559, 0.2441, 0.5998], ["O", "8f", 0.0689, 0.4281, 0.9104], ["O", "8f", 0.1001, 0.3737, 0.4347], ["O", "8f", 0.1453, 0.0079, 0.424], ["O", "8f", 0.2087, 0.3021, 0.1128], ["O", "8f", 0.2238, 0.0283, 0.682]], "relaxed_in": "r²SCAN", "starting_structure": "a measured one from the Crystallography Open Database"}, "values": {"static_permittivity": 6.55, "electronic_permittivity": 2.58, "ionic_permittivity": 3.97, "refractive_index": 1.61, "principal_refractive_indices": [1.604, 1.606, 1.61], "birefringence": 0.006, "reflectance_below_the_gap": 0.054, "electronic_polarisability_Å3_per_formula_unit": 19.9, "static_permittivity_tensor": [[7.03, 0, -0.13], [0, 6.53, 0], [-0.13, 0, 6.09]], "electronic_permittivity_tensor": [[2.58, 0, -0.01], [0, 2.58, 0], [-0.01, 0, 2.58]], "born_charges_e": [{"site": "N", "mean": -0.71, "tensor": [[-0.54, 0, -0.04], [0, -0.83, 0], [0.1, 0, -0.76]]}, {"site": "H1", "mean": 0.55, "tensor": [[0.31, -0.16, 0.13], [-0.13, 0.74, -0.36], [0.09, -0.36, 0.59]]}, {"site": "H2", "mean": 0.48, "tensor": [[0.54, 0.18, -0.13], [0.22, 0.45, -0.16], [-0.17, -0.15, 0.46]]}, {"site": "Gd", "mean": 4.19, "tensor": [[4.21, 0, 0.35], [0, 3.85, 0], [-0.22, 0, 4.49]]}, {"site": "P1", "mean": 3.67, "tensor": [[3.66, -0.1, -0.31], [-0.27, 4.02, 0.22], [0.43, 0.24, 3.32]]}, {"site": "P2", "mean": 3.68, "tensor": [[3.96, 0.34, -0.14], [-0.26, 3.56, 0.34], [-0.23, 0.19, 3.53]]}, {"site": "O1", "mean": -1.67, "tensor": [[-1.21, -0.07, 0.02], [-0.03, -2.04, 0.96], [-0.06, 0.83, -1.76]]}, {"site": "O2", "mean": -1.71, "tensor": [[-1.61, -0.93, 0.19], [-0.99, -2.41, 0.4], [0.07, 0.32, -1.12]]}, {"site": "O3", "mean": -1.82, "tensor": [[-2.43, -1.17, 0.48], [-1.07, -1.97, 0.19], [0.29, 0.15, -1.05]]}, {"site": "O4", "mean": -1.69, "tensor": [[-1.32, -0.13, -0.59], [-0.05, -1.48, -0.34], [-0.4, -0.27, -2.26]]}, {"site": "O5", "mean": -1.63, "tensor": [[-1.77, -0.05, -0.54], [0.05, -1.27, 0.16], [-0.66, -0.03, -1.85]]}, {"site": "O6", "mean": -1.6, "tensor": [[-1.97, 0.28, 0.73], [0.34, -1.11, -0.26], [0.7, -0.24, -1.73]]}], "infrared_active_frequencies_cm-1": [79, 90, 136, 145, 148, 150, 158, 165, 168, 169, 180, 213, 228, 233, 243, 260, 270, 307, 311, 311, 318, 338, 339, 365, 370, 386, 391, 438, 472, 474, 477, 479, 498, 499, 526, 531, 574, 575, 692, 699, 722, 743, 997, 1001, 1010, 1017, 1110, 1111, 1116, 1122, 1220, 1238, 1252, 1343, 1433, 1497, 1505, 1718, 1750, 3225, 3225, 3334, 3371], "permittivity_that_each_adds": [0.04, 0.01, 0.24, 0.17, 0.2, 0.0, 0.32, 0.22, 0.3, 0.33, 0.0, 0.39, 0.14, 0.05, 0.07, 0.0, 0.01, 0.01, 0.01, 0.01, 0.04, 0.07, 0.01, 0.02, 0.02, 0.01, 0.03, 0.02, 0.11, 0.03, 0.02, 0.06, 0.01, 0.19, 0.03, 0.02, 0.0, 0.05, 0.02, 0.04, 0.03, 0.0, 0.19, 0.0, 0.0, 0.17, 0.0, 0.0, 0.03, 0.01, 0.07, 0.01, 0.09, 0.0, 0.01, 0.01, 0.0, 0.0, 0.0, 0.01, 0.0, 0.0, 0.0], "other_optical_frequencies_cm-1": [73, 94, 104, 115, 115, 119, 129, 137, 139, 151, 163, 166, 176, 185, 218, 218, 236, 248, 251, 253, 319, 323, 337, 343, 349, 357, 361, 380, 401, 402, 439, 459, 460, 466, 476, 491, 496, 537, 538, 575, 579, 675, 677, 792, 809, 918, 919, 1056, 1066, 1071, 1072, 1150, 1174, 1214, 1226, 1241, 1261, 1443, 1498, 1504, 1715, 1751, 3224, 3231, 3335, 3372], "highest_polar_longitudinal_frequency_cm-1": 3381}, "ground_state": {"method": "r²SCAN", "program": "dft", "energy_above_hull_meV_per_atom": 0, "magnetic_order": "ferromagnetic", "kind_of_order_is_decided_in_this_method": false}, "notes_on_the_results": {"notes": ["Of the 3.97 that the ions add to the mean permittivity, 0.39 comes from the vibration at 213 cm⁻¹ (kinetic energy 62% O and 20% N), 0.33 from that at 169 cm⁻¹ (49% O, 36% Gd and 15% P) and 0.32 from that at 158 cm⁻¹ (75% O and 15% Gd). The lowest vibration that adds 0.1 or more is at 136 cm⁻¹ (52% O, 32% Gd and 16% P), and adds 0.24. The polar vibrations' mean frequency, weighted by what each adds and taken over inverse squares, is 207 cm⁻¹. That leaves out those under 136 cm⁻¹, which together add only 0.05.", "The lowest optical vibration's kinetic energy is 65% O, 22% Gd and 11% P, and the highest one's 91% H.", "The structure's symmetry forbids piezoelectricity.", "For comparison, the crystal was relaxed again and calculated wholly in PBEsol. Its volume there is 1.1% larger. Its gap on the k-mesh is then 3.56 eV. That gives a mean electronic permittivity of 2.82 and a static one of 7.12, with the lowest vibration at 69 cm⁻¹. That relaxation, and any run in PBEsol with phonons or Berry phases, count in this record's times, but not in its values.", "The remaining notes are on the crystal's structure and ground state.", "The magnetic order is undecided, since the lowest states are too close to rank with confidence."]}, "run_times": {"this_property": ["r²SCAN finite-difference Γ-point phonons with their ground state (44 atoms, 3×3×3 k-mesh, spin-polarised): 30 min on 16 vCPUs (Intel Xeon).", "r²SCAN single point with Berry-phase polarisation, 69 runs (44 atoms, 3×3×3 k-mesh, spin-polarised): 15 to 78 s each on 16 vCPUs, summing to 48 min.", "HSE06 single point (44 atoms, 9 k-points, spin-polarised): 57 s on 16 vCPUs (Intel Xeon).", "HSE06 DFPT permittivity and Born charges with their ground state (44 atoms, 9 k-points, further k-points of its own for the field's response, spin-polarised): 9.4 min on 32 vCPUs (Intel Xeon).", "PBEsol single point (44 atoms, 3×3×3 k-mesh, spin-polarised): 10 s on 16 vCPUs (Intel Xeon).", "PBEsol relaxation, 2 runs (44 atoms, spin-polarised): 22 s (3×3×3 k-mesh, 11 steps) and 83 s (100 k-points, 2 steps) on 16 vCPUs.", "PBEsol single point with band energies, 3 runs (44 atoms, 100 k-points, spin-polarised): from 40 s (bands at 15 k-points) to 59 s (bands at 78 k-points) on 16 vCPUs (Intel Xeon), summing to 2.5 min.", "PBEsol DFPT Γ-point phonons, permittivity and Born charges with their ground state (44 atoms, 3×3×3 k-mesh, further k-points of its own for the field's response, spin-polarised): 6.4 min on 16 vCPUs (Intel Xeon).", "Together these used 29 vCPU-hours."]}}